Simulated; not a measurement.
{"formula": "K3V(PO4)2", "space_group": "P-3m1", "property": "relaxed structure and formation energy", "method": {"name": "r²SCAN+U (U = 1 eV on V)", "program": "dft", "known_error": "On oxides and halides with a U in our tests, it missed measured formation enthalpies by 0.03 eV per atom and volumes by 1% on average. Its competing phases and elements may have used any of our builds. Put on one zero, their energies agreed within 0.13 meV per atom in nine of ten, but about one magnetic run in fifty ended in another state."}, "notes": ["A learned potential took the relaxation's first steps, and DFT finished it. No distortion of lower symmetry was looked for, except any that an order of spins or orbitals brings, so the crystal may be unstable against one.", "The hull is built from a list of measured and predicted phases of these elements, in the same method. Most of those were relaxed by a learned potential and then loosely by DFT, which in a few left the potential's cell as it was.", "The energies of the metals with a U, and of O₂, F₂ and Cl₂, each have a shift that is fitted to measured formation enthalpies.", "A label such as K1 counts that element's sites, in the structure's order.", "The formation energy is relative to bcc K, V's fitted energy, black P (measured enthalpies usually start from red P or else from white P, which lies higher) and O₂'s fitted energy.", "Its gap is called direct or indirect in the zone of the magnetic cell, which is twice as large as the crystal's primitive cell and folds its bands.", "In our tests on oxides, the gap in r²SCAN with a U missed measured ones by 0.5 eV on average, and was about as often too wide as too narrow.", "r²SCAN+U can choose the wrong magnetic order, or give one to a crystal that really has none."], "caution": "Some of these results are doubtful; see the notes after them.", "structure": {"cell": {"a": 5.393, "c": 7.494}, "sites": [["K", "1a", 0, 0, 0], ["K", "2d", "1/3", "2/3", 0.2706], ["V", "1b", 0, 0, 0.5], ["P", "2d", "1/3", "2/3", 0.7258], ["O", "2d", "1/3", "2/3", 0.9266], ["O", "6i", 0.1771, 0.8229, 0.6552]], "relaxed_in": "r²SCAN+U (U = 1 eV on V)", "before_relaxation": {"source": "a calculated one from the Alexandria database", "space_group": "P-3m1", "cell": {"a": 5.457, "c": 7.705}, "sites": [["K", "1a", 0, 0, 0], ["K", "2d", "1/3", "2/3", 0.26], ["V", "1b", 0, 0, 0.5], ["P", "2d", "1/3", "2/3", 0.7225], ["O", "2d", "1/3", "2/3", 0.92], ["O", "6i", 0.1773, 0.8227, 0.6547]]}}, "values": {"formation_energy_eV_per_atom": -2.56, "energy_above_hull_meV_per_atom": 16, "band_gap_eV": 1.42, "gap_is_direct": false, "least_direct_gap_eV": 1.61, "density_g_per_cm3": 3.15, "volume_Å3_per_atom": 13.48, "magnetic_order": "antiferromagnetic", "kind_of_order_is_decided_in_this_method": true, "net_moment_μB_per_formula_unit": 0.0, "dimensions_of_bonding": 3, "is_polar": false, "nearest_neighbours_Å": {"P–O": 1.51, "V–O": 2.02, "K–O": 2.58}, "neighbours": {"K1": "12 O (6 at 3.07 and 6 at 3.16 Å)", "K2": "7 O (1 at 2.58 and 6 at 2.75 Å) [3 more O at 3.23 Å]", "V": "6 O at 2.02 Å [VO₆ octahedron]", "P": "4 O (1 at 1.51 and 3 at 1.55 Å)", "O1": "1 P at 1.51 Å and 4 K (1 at 2.58 and 3 at 3.16 Å)", "O2": "1 P at 1.55 Å, 1 V at 2.02 Å (P–O–V 165°) and 3 K (2 at 2.75 and 1 at 3.07 Å)"}, "shortest_distances_of_other_pairs_Å": {"K–V": 3.56, "K–K": 3.72}, "lowest_mixture_of_other_formulas": [{"formula": "K4P2O7", "space_group": "C2", "share_of_atoms": 0.619, "formation_energy_eV_per_atom": -2.527, "structure_is_by_analogy": true}, {"formula": "KVP2O7", "space_group": "P2_1/c", "share_of_atoms": 0.262, "formation_energy_eV_per_atom": -2.606, "structure_is_from": "the Materials Project"}, {"formula": "V2O3", "space_group": "C2/c", "share_of_atoms": 0.119, "formation_energy_eV_per_atom": -2.517, "structure_is_from": "the Materials Project"}], "energy_above_that_mixture_meV_per_atom": -13}, "measured": ["Measured on K3VP2O8 (P21/c): volume 14.64 Å³/atom (diffraction)."], "notes_on_the_results": {"notes": ["Through its 6 O, V shares corners with 6 P. Through its 4 O, P shares corners with 3 V. That count leaves out K.", "The crystal lies 16 meV per atom above another structure of this formula, in space group P2_1/c. That structure has a formation energy of −2.576 eV per atom and 14.7 Å³ per atom, and is listed with 112 atoms in its primitive cell. On its own mesh of k-points, that structure's gap is 1.6 eV in r²SCAN+U (a full calculation may find another magnetic order, and a gap that differs by about 1 eV). The Materials Project or the COD lists a sample in that space group.", "Occupations of the d shells' natural orbitals, out of 1 for each spin, with U = 1 eV on V: V, majority 0.99 × 2, 0.21 × 2, 0.15 and minority 0.18 × 2, 0.10, 0.08 × 2.", "The electrons with a U may settle in several states, and this is the lowest that a search found in this cell."]}, "run_times": {"relaxation_and_ground_state": ["The learned potential PET-OMat, first guess at the structure, which DFT may not use (14 atoms): 8 s on 4 vCPUs (AMD EPYC).", "r²SCAN+U single point, 10 runs: from 8 s (14 atoms, 36 k-points, light settings) to 33 s (14 atoms, 240 k-points, spin-polarised) on 4 vCPUs (Intel Xeon), summing to 3.1 min.", "r²SCAN+U single point, 3 runs (spin-polarised): from 10 s (28 atoms, 32 k-points, light settings) to 48 s (28 atoms, 144 k-points) on 16 vCPUs (Intel Xeon), summing to 69 s.", "r²SCAN+U search for the lowest filling of the orbitals, 2 runs (spin-polarised, light settings): 18 s (28 atoms, 9 k-points) and 3.5 min (14 atoms, 18 k-points) on 4 vCPUs (Intel Xeon).", "r²SCAN+U relaxation (14 atoms, 75 k-points, spin-polarised, 6 steps): 30 s on 16 vCPUs (Intel Xeon).", "r²SCAN+U single point with band energies, 2 runs (28 atoms, 144 k-points, spin-polarised): 60 s (bands at 75 k-points) and 90 s (bands at 56 k-points) on 16 vCPUs (Intel Xeon).", "Together these used 95 vCPU-minutes."]}}